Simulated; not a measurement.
{"material": "Fm-3m VH₂(111) on Pm-3m HoTl(111)", "family": "joints between two conductors", "design": {"substrate": "HoTl", "film": "VH2", "fit": 1}, "method": "One abrupt interface between two stoichiometric slabs in vacuum, at 0 K, with the film strained to the substrate. Indices are on the axes of each space group's standard setting. Each crystal was relaxed beforehand in r²SCAN+rVV10 in VASP. The learned potential PET-MAD ranked its faces and endings, and with D3 chose the arrangement, and but for magnetic metals and some other magnets set the film's thinning and inner displacements and each slab's far face, which DFT holds as they are. r²SCAN+rVV10 in our DFT code (PAW, 480 eV, dipole correction) relaxed up to 6 Å on each side of the interface, and the same atoms of each slab alone, for up to three pairs of endings. The values are those of the pair with the highest work of separation less the cost of its two cuts, which is the potential's less what the bare slabs gain in DFT.", "check_against_measurements": {"summary": "The works were compared with published values for 30 pairs. The 6 pairs of solid elements, whose values rest on estimated surface energies, were 0.27 J/m² off (root mean square), but the 24 of a metal on a carbide, nitride or boride, mostly measured as liquid drops and then raised by 28% (the median by which the solid metals' calculated surface energies exceed their liquids' measured surface tensions), were 1.3 J/m² too high on average, and their differences hardly beat predicting none (1.15 against 1.26 J/m²). The work functions of 41 faces, nearly all of elements, were 0.31 eV off, and 0.11 eV too low on average. Works between other compounds, and the distance, are unchecked. About a fifth of the library was added after this comparison: most of its magnets, ordered alloys and semimetals, every crystal of over 24 atoms, and those with Pr, Nd or a noble gas.", "properties": {"work of separation": {"bar": "missed, with an error in a change of 1.18 J/m², against a bar of 0.45 and 1.44 for predicting no change", "least_change_taken_as_resolved": "1.45 J/m²"}, "contact potential": {"bar": "missed, with an error in a change of 0.41 eV, against a bar of 0.30 and 0.82 for predicting no change", "least_change_taken_as_resolved": "0.45 eV"}}}, "known_limit": "Where our DFT code holds a lanthanide's 4f shell in the core, it uses pslibrary's PAW files with an added f projector. That projector was set by agreement with VASP, so a repeat in VASP isn't wholly independent.", "warnings": ["VH₂ is taken to have no magnetic order, and so has no spin here, whether or not r²SCAN would give it a moment.", "The 4f electrons of Ho are held in the core, as for a trivalent atom, by pslibrary's PAW files with an added f projector that was set by agreement with VASP.", "Nothing tests how far the two crystals would react in time, or whether this interface could be grown. Other faces, endings or oxygen contents can give very different values."], "substrate": {"formula": "HoTl", "space_group": "Pm-3m", "lattice_lengths_A": [3.731, 3.731, 3.731], "face": "(111)", "cells_in_the_ending": 1, "outer_planes_before_relaxing": "Ho, Tl at 1.1 Å, Ho at 2.2 Å", "on_the_relaxed_bare_face": "each element's outermost atom lies at a depth of 0.0 Å for Ho and 0.5 Å for Tl", "bare_work_function_eV": 2.97}, "film": {"formula": "VH2", "space_group": "Fm-3m", "lattice_lengths_A": [4.182, 4.182, 4.182], "face": "(111)", "cells_in_the_ending": 1, "outer_planes_before_relaxing": "H, V at 0.6 Å, H at 1.2 Å, H at 2.4 Å", "on_the_relaxed_bare_face": "each element's outermost atom lies at a depth of 0.0 Å for H and 0.8 Å for V", "note": "The lattice lengths are the unstrained crystal's, and the bare levels the strained film's.", "bare_work_function_eV": 4.45}, "fit": "3 cells of VH₂(111) on 1 of HoTl(111), with [11-2] along [10-1], in 24.1 Å² and 48 atoms; the film is strained by +3.0% and +3.0% in the plane and −1.8% along its normal", "values": {"work_of_separation_J_per_m2": 1.76, "shortest_distance_across_A": 2.34, "contact_potential_eV": 1.48}, "standard_errors": {"work_of_separation_J_per_m2": 0.02, "contact_potential_eV": 0.61, "shortest_distance_across_A": 0.07}, "definitions": {"work_of_separation_J_per_m2": "The energy to part the interface into two relaxed slabs, with the film still strained.", "shortest_distance_across_A": "The shortest distance between an atom of the substrate and one of the film.", "contact_potential_eV": "The film's work function less the substrate's, on the bare faces that join.", "standard_errors": "Rough allowances for tied endings, a field in a slab, charge in r²SCAN's bands or a semimetal's gap on the k-mesh. They aren't statistical, and leave out the method's own error."}, "search": ["the learned potential PET-MAD, with D3's dispersion, relaxed 32 placings of 2 pairs of endings, and has a work of separation of 1.70 J/m² for this one", "HoTl ends, before relaxing and in one cell of its face, in Ho, Tl at 1.1 Å, Ho at 2.2 Å", "VH₂ ends, before relaxing and in one cell of its face, in H, V at 0.6 Å, H at 1.2 Å, H at 2.4 Å", "the potential has no spin, and was given Y in place of Ho"], "other_endings": ["in the same DFT with HoTl ending in Tl, Ho at 1.1 Å, Tl at 2.2 Å, which ranks 0.03 J/m² behind: contact potential +0.26 eV and work of separation 1.71 J/m², with a bare work function of 4.19 eV for HoTl and H–Ho nearest across (its joined cell's furthest atom, of Ho, moved 0.61 Å)", "another pair of endings ties with the first, in this ranking or in the potential's alone, so its values could have come first"], "bonding": "shortest distance across 2.34 Å (H–Ho, the film's atom first); contacts within 1.17 times their covalent radii and 0.7 Å of both atoms' shortest: H–Ho 12.4 per nm² at 2.34–2.35 Å, V–Ho 12.4 per nm² at 2.99–3.00 Å, V–Tl 12.4 per nm² at 3.25–3.26 Å", "structure": {"cell_A": [[5.276, 0.0, 0.0], [-2.638, 4.57, 0.0], [0.0, 0.0, 35.84]], "symbols": "Tl Ho Tl Ho Tl Ho Tl Ho Tl Ho Tl Ho H V H H V H H V H H V H H V H H V H H V H H V H H V H H V H H V H H V H", "substrate_atoms": 12, "positions_from_the_learned_potential_A": [[0.0, 3.05, 6.96], [2.64, 1.52, 7.92], [5.27, 0.0, 8.81], [-0.0, 3.04, 10.17], [2.64, 1.53, 11.22], [-2.64, 4.57, 12.34], [0.0, 3.05, 13.42], [2.62, 1.51, 14.6], [2.61, 4.55, 15.58], [-0.04, 3.02, 16.74], [2.6, 1.49, 18.22], [2.6, 4.54, 18.75], [2.58, 4.53, 28.88], [0.82, 1.48, 28.15], [4.33, 1.48, 27.69], [0.81, 1.5, 26.41], [4.33, 1.5, 25.86], [2.57, 4.55, 25.31], [4.33, 1.5, 24.05], [2.57, 4.54, 23.49], [0.81, 1.5, 22.95], [2.58, 4.54, 21.72], [0.85, 1.53, 21.15], [4.41, 1.43, 20.44], [2.58, 1.48, 28.88], [3.45, 3.01, 28.15], [1.69, 3.01, 27.69], [3.45, 3.02, 26.41], [1.69, 3.02, 25.86], [2.57, 1.5, 25.31], [1.69, 3.02, 24.05], [2.57, 1.5, 23.52], [3.45, 3.03, 22.95], [2.58, 1.49, 21.7], [3.47, 2.98, 21.15], [1.72, 3.11, 20.44], [-0.06, 3.0, 28.88], [0.82, 4.53, 28.15], [-0.94, 4.53, 27.69], [0.81, 4.54, 26.41], [-0.95, 4.55, 25.86], [-0.07, 3.02, 25.31], [-0.94, 4.54, 24.05], [-0.06, 3.02, 23.51], [0.82, 4.54, 22.94], [-0.06, 3.02, 21.7], [0.78, 4.55, 21.14], [-1.03, 4.51, 20.44]], "relaxed_positions_A": [[0.0, 3.05, 6.96], [2.64, 1.52, 7.92], [5.27, 0.0, 8.81], [-0.0, 3.04, 10.17], [2.64, 1.53, 11.22], [-2.64, 4.57, 12.34], [0.0, 3.05, 13.42], [2.62, 1.52, 14.66], [2.61, 4.56, 15.55], [-0.04, 3.03, 16.85], [2.6, 1.5, 18.26], [2.6, 4.54, 18.64], [2.59, 4.53, 28.73], [0.83, 1.49, 28.0], [4.35, 1.49, 27.54], [0.83, 1.5, 26.26], [4.34, 1.5, 25.71], [2.59, 4.55, 25.16], [4.34, 1.5, 23.9], [2.58, 4.54, 23.34], [0.82, 1.49, 22.81], [2.58, 4.54, 21.58], [0.87, 1.54, 21.03], [4.43, 1.42, 20.32], [2.59, 1.48, 28.73], [3.47, 3.01, 28.0], [1.71, 3.01, 27.54], [3.46, 3.02, 26.26], [1.71, 3.03, 25.71], [2.59, 1.5, 25.16], [1.7, 3.02, 23.9], [2.58, 1.5, 23.35], [3.46, 3.02, 22.81], [2.59, 1.49, 21.54], [3.48, 2.96, 21.03], [1.73, 3.13, 20.32], [-0.05, 3.01, 28.73], [0.83, 4.53, 28.0], [-0.93, 4.53, 27.54], [0.83, 4.55, 26.26], [-0.93, 4.55, 25.71], [-0.05, 3.02, 25.16], [-0.93, 4.54, 23.9], [-0.06, 3.02, 23.35], [0.83, 4.54, 22.81], [-0.05, 3.02, 21.53], [0.77, 4.56, 21.03], [-1.04, 4.5, 20.32]], "largest_force_eV_per_A": 0.024}, "run_times": ["structure search with the learned potential PET-MAD and D3 (48 atoms): 186 s on 16 vCPUs (AMD EPYC).", "r²SCAN+rVV10 relaxation of a slab in our DFT code, 5 runs (12 to 48 atoms): 26 to 112 s each on 16 vCPUs (Intel Xeon).", "r²SCAN+rVV10 single point of a slab in our DFT code, 5 runs (12 to 48 atoms): 19 to 114 s each on 16 vCPUs (Intel Xeon)."]}